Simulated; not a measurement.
{"material": "amorphous SiO₂/largely crystalline HfO₂ with an oxide layer of 50% Lu and 50% P", "family": "dipole layers between amorphous silica and largely crystalline hafnia", "design": {"dopant": "P", "codopant": "Lu", "share": 50}, "added_cations_1e14_per_cm2": {"Lu": 3.63, "P": 3.63}, "method": "Learned potentials made this structure. NEP89 quenched the two films, and PET-MAD relaxed them, and then, with every mass set to 25 u, melted the middle of the stack at 5000 K, held it at 3200 K for 4.5 ps, cooled it to 1400 K in 9 ps and then to 100 K, and relaxed it. r²SCAN at 500 eV (PAW, Γ point, dipole correction) then relaxed it for up to 12 steps, towards 0.12 eV/Å. Atoms tagged 0 stayed where the potentials put them, and those tagged 2 moved as one body. The undoped stacks' and crystalline oxides' values were calculated beforehand in the DFT code, with the same PAW files. A threshold shift is the vacuum step of a blank, which is the same stack with a layer of HfO₂, less this stack's. In trials with P alone, no chain of bonds joined the silica to the hafnia in 3 of 16 cells. The shift of such a cell is that of two separate faces with the oxide between them, and not of a bonded gate stack.", "check_against_measurements": "This method missed its check: for six elements, differences between mean shifts were 0.32 V off, where 0.25 was allowed and predicting no change gives 0.44. That supports a large change's direction, and not its size. The other quantities are unchecked. No measured shift was compared for Lu. No measured shift was compared for P.", "limits": "There is no silicon channel, gate metal or fixed charge, and the layer was put at the interface by hand. The potentials have no explicit long-range electrostatics. PET-MAD's energies favour large dipoles more than r²SCAN's do, so it probably exaggerates differences between layers. The slab's free faces can set its gap. The melt's height is fixed by an assumed volume for each oxide, which the added thickness mostly repeats.", "note": "This is one small glass. Its step scatters from glass to glass by 0.6 to 1.2 V, depending on the layer, so only the mean of many is a prediction. A state's shares are as the DFT code divides it among the atoms, and another division would give other shares.", "zero_of_the_shifts": "The blank only adds HfO₂ to HfO₂, which should shift nothing, yet its vacuum step lies 0.26 ± 0.05 V from that of the stack with no layer, for an unknown cause. So the zero of these shifts is unsure by about that much, and those from the blank were mostly more negative than the measured ones.", "threshold_shift_of_all_cells_V": {"mean": -0.295, "standard_error": 0.094, "cells": 126, "mean_from_the_stack_with_no_layer": -0.034}, "r2SCAN": {"vacuum_step_hafnia_less_silica_eV": -0.612, "slab_gap_eV": 4.274, "highest_filled_state_shares": {"Si": 0.0, "O": 0.95, "Hf": 0.05, "Lu": 0.0, "P": 0.0}, "lowest_empty_state_shares": {"Si": 0.0, "O": 0.38, "Hf": 0.61, "Lu": 0.01, "P": 0.0}, "threshold_shift_V": -1.47, "largest_force_left_eV_per_angstrom": 0.081, "dopants": {"Lu": {"effective_coordination_number": 4.93, "oxygen_bond_angstrom": 2.175, "share_of_its_oxygens_on_Si": 0.2, "share_of_its_oxygens_on_Hf": 0.7}, "P": {"effective_coordination_number": 3.94, "oxygen_bond_angstrom": 1.533, "share_of_its_oxygens_on_Si": 0.19, "share_of_its_oxygens_on_Hf": 0.62}}, "Si_O_Si_bridges": 43, "oxygens_on_one_Si": 10, "O_O_bonds": 0}, "structure_from_the_learned_potentials": {"cell_angstrom": [10.5, 10.5, 30.0], "elements": "Si Si Si O O Si O Si O O O O O Si O Si O Si O O O Si O O Si O O O O O Si Si Si O Si Si O Si O O O O Si O Si O O O O O Si Si O O O Si Si O O O Si O O Si O O O O O O O O Hf O O O Hf O O O O O O O O O O O Hf Hf O O O O Hf O Hf Hf Hf Hf Hf O O O O Hf O Hf O Hf Hf O O O O Hf O O Hf O Hf Hf Hf O O Hf Hf O Hf Hf O O O O Hf O O O O O O O O O O O O O O Lu O Lu O O P O P O P P Lu O Lu O O O O O", "tags": "100000100111101010100010000011111100110000011010001111111110111101101000122212212212222111111221112121211212122211211122211221112212212111221221111111111111111111111111", "positions_angstrom": [[4.601, 6.075, 12.052], [4.351, 6.326, 9.023], [2.448, 8.462, 8.174], [2.838, 4.144, 6.334], [7.627, 9.33, 5.476], [5.653, 1.527, 7.924], [5.132, 0.763, 9.223], [7.677, 0.293, 6.171], [6.146, 0.677, 6.604], [1.202, 1.842, 11.79], [7.415, 7.448, 12.563], [3.95, 6.399, 10.608], [0.17, 1.371, 17.991], [7.079, 5.138, 6.277], [7.694, 9.861, 11.657], [1.261, 4.443, 6.584], [1.977, 4.021, 10.454], [0.442, 7.311, 6.525], [3.736, 2.471, 11.61], [1.574, 8.473, 6.791], [0.241, 3.421, 5.783], [9.214, 2.897, 6.099], [8.694, 5.244, 12.277], [8.537, 1.519, 5.44], [8.112, 7.9, 6.106], [5.745, 7.101, 8.865], [7.882, 7.853, 7.727], [10.353, 6.924, 7.976], [9.884, 3.755, 10.504], [10.246, 10.0, 12.088], [0.082, 7.546, 9.479], [9.132, 10.018, 10.85], [7.529, 6.128, 11.689], [0.36, 6.151, 10.276], [7.291, 6.694, 8.716], [4.309, 4.074, 7.013], [7.593, 4.367, 14.791], [7.412, 8.98, 13.006], [3.362, 9.729, 8.522], [4.557, 2.524, 7.325], [8.149, 4.062, 5.715], [8.451, 0.153, 7.589], [8.473, 1.536, 8.457], [9.494, 8.632, 10.035], [3.659, 0.334, 9.663], [7.405, 5.312, 7.868], [1.45, 8.409, 9.449], [3.285, 7.091, 8.088], [7.002, 2.208, 8.527], [9.685, 7.836, 5.672], [4.874, 8.248, 14.394], [9.3, 3.754, 12.064], [7.928, 6.476, 10.156], [3.01, 0.99, 13.521], [8.065, 2.737, 12.403], [10.118, 9.804, 13.702], [2.153, 8.97, 15.44], [9.028, 0.857, 9.902], [0.704, 8.819, 14.507], [4.376, 4.826, 8.447], [2.257, 2.486, 10.816], [4.745, 7.276, 13.098], [3.852, 0.01, 11.306], [0.606, 4.606, 9.794], [0.984, 4.418, 8.204], [2.547, 1.505, 9.538], [1.938, 10.236, 16.353], [9.368, 2.627, 7.697], [8.674, 9.169, 13.999], [7.318, 6.586, 5.542], [1.026, 5.926, 5.946], [5.529, 4.662, 6.087], [1.357, 5.886, 20.219], [3.855, 6.321, 22.737], [6.343, 1.075, 24.496], [3.856, 9.821, 22.739], [7.097, 2.873, 20.53], [6.385, 6.322, 22.54], [1.138, 6.317, 22.561], [5.423, 6.61, 18.507], [6.342, 4.573, 24.494], [3.543, 1.068, 24.557], [6.034, 9.92, 18.344], [8.782, 8.069, 24.56], [1.097, 4.568, 24.517], [6.342, 8.078, 24.49], [9.112, 2.814, 22.745], [7.61, 0.743, 20.47], [5.993, 10.046, 20.409], [1.195, 2.232, 13.801], [5.373, 8.127, 20.875], [8.905, 2.742, 19.622], [2.093, 7.594, 16.328], [6.384, 9.828, 22.536], [2.394, 6.319, 24.14], [4.369, 1.527, 16.874], [4.026, 3.4, 19.484], [6.726, 2.658, 13.869], [10.23, 1.066, 23.04], [6.192, 1.242, 17.336], [7.635, 9.82, 24.124], [10.344, 4.598, 20.987], [1.139, 9.82, 22.559], [5.011, 1.154, 20.872], [2.545, 2.084, 19.314], [2.394, 2.817, 24.14], [7.632, 4.863, 20.18], [10.227, 4.566, 23.042], [3.732, 4.447, 17.912], [7.635, 6.319, 24.127], [2.394, 9.819, 24.141], [9.112, 9.817, 22.743], [8.248, 0.819, 17.64], [2.556, 6.756, 18.928], [6.387, 2.818, 22.537], [0.978, 2.918, 20.375], [10.393, 3.577, 13.228], [0.069, 1.169, 20.902], [7.635, 2.816, 24.126], [3.542, 8.069, 24.556], [4.974, 4.571, 23.021], [3.703, 6.359, 17.354], [6.209, 6.294, 20.352], [1.139, 2.813, 22.558], [3.858, 2.82, 22.741], [9.361, 0.694, 19.368], [9.526, 1.654, 16.296], [0.806, 4.367, 18.83], [4.972, 8.072, 23.018], [4.975, 1.071, 23.02], [3.44, 8.984, 14.475], [1.098, 8.07, 24.517], [8.781, 4.566, 24.558], [8.633, 8.411, 16.634], [10.228, 8.069, 23.042], [5.246, 4.49, 20.815], [7.253, 1.664, 15.492], [2.58, 4.344, 20.689], [1.099, 1.07, 24.517], [8.785, 1.065, 24.559], [3.619, 5.054, 12.852], [9.112, 6.318, 22.748], [3.541, 4.57, 24.555], [6.019, 2.65, 18.837], [0.831, 2.44, 15.817], [10.281, 7.57, 20.824], [6.064, 5.406, 11.769], [5.08, 3.7, 14.312], [2.604, 3.527, 14.422], [2.259, 1.609, 17.158], [7.758, 5.651, 17.059], [6.812, 7.952, 17.336], [5.462, 1.282, 12.905], [9.718, 9.224, 19.078], [4.029, 1.15, 12.422], [3.727, 5.533, 15.37], [9.457, 7.823, 19.563], [5.199, 7.699, 15.906], [8.448, 4.852, 15.933], [3.764, 4.469, 14.306], [10.318, 7.414, 16.346], [7.916, 7.591, 19.648], [9.204, 4.635, 18.75], [8.942, 3.574, 16.75], [10.172, 0.772, 14.408], [10.076, 6.776, 18.574], [9.695, 5.616, 15.491], [6.09, 9.251, 13.912]]}, "structure_after_r2SCAN": {"cell_angstrom": [10.5, 10.5, 30.0], "elements": "Si Si Si O O Si O Si O O O O O Si O Si O Si O O O Si O O Si O O O O O Si Si Si O Si Si O Si O O O O Si O Si O O O O O Si Si O O O Si Si O O O Si O O Si O O O O O O O O Hf O O O Hf O O O O O O O O O O O Hf Hf O O O O Hf O Hf Hf Hf Hf Hf O O O O Hf O Hf O Hf Hf O O O O Hf O O Hf O Hf Hf Hf O O Hf Hf O Hf Hf O O O O Hf O O O O O O O O O O O O O O Lu O Lu O O P O P O P P Lu O Lu O O O O O", "tags": "100000100111101010100010000011111100110000011010001111111110111101101000122212212212222111111221112121211212122211211122211221112212212111221221111111111111111111111111", "positions_angstrom": [[4.637, 6.102, 11.976], [4.351, 6.326, 9.023], [2.448, 8.462, 8.174], [2.838, 4.144, 6.334], [7.627, 9.33, 5.476], [5.653, 1.527, 7.924], [5.156, 0.742, 9.214], [7.677, 0.293, 6.171], [6.146, 0.677, 6.604], [1.238, 1.838, 11.653], [7.49, 7.426, 12.534], [3.921, 6.444, 10.577], [0.301, 1.371, 17.796], [7.079, 5.138, 6.277], [7.756, 9.854, 11.581], [1.261, 4.443, 6.584], [2.019, 4.064, 10.428], [0.442, 7.311, 6.525], [3.778, 2.474, 11.532], [1.574, 8.473, 6.791], [0.241, 3.421, 5.783], [9.214, 2.897, 6.099], [8.711, 5.205, 12.206], [8.537, 1.519, 5.44], [8.112, 7.9, 6.106], [5.745, 7.101, 8.865], [7.882, 7.853, 7.727], [10.353, 6.924, 7.976], [9.906, 3.748, 10.416], [10.351, 9.994, 11.94], [0.093, 7.545, 9.469], [9.182, 10.026, 10.772], [7.567, 6.12, 11.641], [0.379, 6.163, 10.278], [7.291, 6.694, 8.716], [4.309, 4.074, 7.013], [7.579, 4.339, 14.604], [7.515, 8.97, 12.93], [3.362, 9.729, 8.522], [4.557, 2.524, 7.325], [8.149, 4.062, 5.715], [8.451, 0.153, 7.589], [8.473, 1.536, 8.457], [9.497, 8.643, 9.951], [3.664, 0.351, 9.621], [7.405, 5.312, 7.868], [1.461, 8.404, 9.449], [3.285, 7.091, 8.088], [7.002, 2.208, 8.527], [9.685, 7.836, 5.672], [4.981, 8.271, 14.286], [9.308, 3.722, 11.962], [7.984, 6.497, 10.124], [3.034, 1.014, 13.445], [8.083, 2.688, 12.241], [10.251, 9.783, 13.545], [2.264, 8.985, 15.285], [9.072, 0.885, 9.869], [0.857, 8.806, 14.298], [4.376, 4.826, 8.447], [2.306, 2.516, 10.722], [4.816, 7.313, 12.991], [3.807, 0.003, 11.248], [0.633, 4.626, 9.782], [0.984, 4.418, 8.204], [2.609, 1.564, 9.429], [1.993, 10.267, 16.154], [9.368, 2.627, 7.697], [8.817, 9.148, 13.862], [7.318, 6.586, 5.542], [1.026, 5.926, 5.946], [5.529, 4.662, 6.087], [1.532, 5.793, 19.988], [4.022, 6.218, 22.442], [6.509, 0.972, 24.201], [4.022, 9.718, 22.444], [7.259, 2.772, 20.251], [6.551, 6.219, 22.244], [1.304, 6.214, 22.265], [5.581, 6.535, 18.269], [6.508, 4.47, 24.199], [3.709, 0.965, 24.262], [6.164, 9.825, 18.079], [8.949, 7.966, 24.265], [1.263, 4.465, 24.222], [6.509, 7.975, 24.194], [9.278, 2.712, 22.45], [7.75, 0.646, 20.204], [6.129, 9.947, 20.134], [1.242, 2.243, 13.662], [5.536, 8.026, 20.593], [9.058, 2.649, 19.358], [2.214, 7.6, 16.144], [6.551, 9.726, 22.24], [2.56, 6.216, 23.845], [4.498, 1.453, 16.595], [4.191, 3.322, 19.231], [6.755, 2.613, 13.71], [10.396, 0.963, 22.745], [6.306, 1.15, 17.089], [7.802, 9.717, 23.829], [10.503, 4.508, 20.687], [1.305, 9.717, 22.264], [5.153, 1.061, 20.57], [2.72, 1.998, 19.06], [2.56, 2.714, 23.844], [7.797, 4.768, 19.918], [10.393, 4.463, 22.747], [3.881, 4.375, 17.665], [7.801, 6.216, 23.832], [2.56, 9.716, 23.845], [9.278, 9.714, 22.448], [8.369, 0.729, 17.411], [2.72, 6.711, 18.725], [6.553, 2.715, 22.242], [1.132, 2.811, 20.076], [10.406, 3.55, 13.112], [0.224, 1.068, 20.628], [7.801, 2.713, 23.831], [3.709, 7.966, 24.261], [5.14, 4.468, 22.726], [3.863, 6.318, 17.174], [6.385, 6.194, 20.093], [1.306, 2.71, 22.263], [4.024, 2.717, 22.446], [9.503, 0.597, 19.119], [9.618, 1.619, 16.108], [0.981, 4.28, 18.542], [5.139, 7.97, 22.723], [5.141, 0.968, 22.725], [3.581, 9.056, 14.364], [1.264, 7.967, 24.222], [8.947, 4.463, 24.263], [8.797, 8.358, 16.403], [10.394, 7.966, 22.747], [5.408, 4.403, 20.534], [7.37, 1.611, 15.268], [2.741, 4.245, 20.428], [1.265, 0.967, 24.222], [8.951, 0.962, 24.264], [3.657, 5.064, 12.731], [9.279, 6.215, 22.453], [3.708, 4.467, 24.26], [6.174, 2.571, 18.558], [0.872, 2.476, 15.644], [10.449, 7.47, 20.536], [6.089, 5.429, 11.658], [5.092, 3.634, 14.14], [2.62, 3.56, 14.304], [2.382, 1.652, 16.92], [7.847, 5.632, 16.837], [6.982, 7.879, 17.134], [5.492, 1.216, 12.78], [9.916, 9.141, 18.812], [4.047, 1.146, 12.34], [3.83, 5.535, 15.2], [9.641, 7.737, 19.272], [5.311, 7.658, 15.756], [8.495, 4.817, 15.704], [3.812, 4.453, 14.164], [10.453, 7.328, 16.068], [8.097, 7.52, 19.368], [9.375, 4.555, 18.503], [8.994, 3.54, 16.506], [10.283, 0.745, 14.248], [10.244, 6.692, 18.28], [9.728, 5.559, 15.204], [6.213, 9.262, 13.842]]}, "run_times": ["melt and quench of 2 cells with the learned potential PET-MAD, 64 runs (168 atoms): 2,691 to 5,800 s each on 4 vCPUs (AMD EPYC, Intel Xeon).", "r²SCAN relaxation, 128 runs (168 atoms): 142 to 1,393 s each on 16 vCPUs (AMD EPYC, Intel Xeon).", "HSE06 single point, 4 runs (168 atoms): 432 to 876 s each on 16 vCPUs (AMD EPYC, Intel Xeon)."]}